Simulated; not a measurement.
{"formula": "Rb2LiInF6", "space_group": "Fm-3m", "property": "refractive index and optical absorption", "method": {"name": "r²SCAN by independent particles, moved to HSE06's gap, without excitons, local fields, phonons or spin–orbit coupling", "program": "dft", "known_error": "In our tests on 54 crystals with direct gaps over 1.2 eV, it missed the refractive index measured below the gap by 3% on average, while Abbe numbers were about a quarter too high, and absorption near the edge was often only half the measured."}, "notes": ["The onsets rest on HSE06's gap, which is too narrow in such halides, and leave out excitons, which lower a real edge and so take back part of that error. In our tests on five, that gap lay from 1.5 eV under the measured edge of absorption to 0.3 above it.", "The remaining notes are on the crystal's structure and ground state.", "The gap of a halide in r²SCAN is typically 25 to 35% too narrow, by our tests."], "values": {"refractive_index_at_long_wavelengths": 1.48, "electronic_permittivity": 2.18, "refractive_index_at_589_nm": 1.49, "abbe_number": 95, "onset_of_direct_absorption_at_1_per_μm_eV": 8.06, "onset_above_band_gap_eV": 0.22, "onset_of_direct_absorption_at_10_per_μm_eV": 8.33, "direct_absorption_at_589_nm_per_μm": 0, "efficiency_of_an_ideal_solar_cell_0.5_μm_thick_by_direct_absorption_percent": 0.0}, "structure": {"cell": {"a": 8.382}, "sites": [["Rb", "8c", 0.25, 0.25, 0.25], ["Li", "4a", 0, 0, 0], ["In", "4b", 0.5, 0.5, 0.5], ["F", "24e", 0.2512, 0, 0]], "relaxed_in": "r²SCAN", "starting_structure": "a calculated one from the Materials Project"}, "ground_state": {"method": "r²SCAN", "program": "dft", "energy_above_hull_meV_per_atom": 0, "magnetic_order": "none"}, "notes_on_the_results": {"notes": ["Every transition is moved up by 1.34 eV, which makes the least direct gap 7.85 eV, as in HSE06. That is also its band gap.", "The transition across r²SCAN's least direct gap, at Γ, is forbidden or nearly so: its Kane energy 2|p|²/m is under 0.01 eV. The first transition at that point whose mean Kane energy is 1 eV or more lies 0.23 eV higher.", "Up to 15 eV, the mean ε₂, smoothed by 0.1 eV, has 5 peaks, of which the lowest in energy and the most prominent are 1.3 at 9.2 eV, 0.81 at 11.1 eV, 1.9 at 11.8 eV and 2.0 at 12.6 eV."]}, "run_times": {"this_property": ["HSE06 single point (10 atoms, 4×4×4 k-mesh): 18 s on 16 vCPUs (Intel Xeon).", "r²SCAN single point with independent-particle optics (10 atoms, 5×5×5 k-mesh, 74 bands, k·p interpolation between the k-points): 16 s on 4 vCPUs (AMD EPYC).", "r²SCAN single point with independent-particle optics (10 atoms, 5×5×5 k-mesh, 1 k-point for the optics, 24 empty bands): 6 s on 4 vCPUs (AMD EPYC).", "Together these used 6.3 vCPU-minutes."]}}